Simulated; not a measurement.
{"material": "amorphous Si₅₆H₄₄ at 1.968 g/cm³", "family": "covalent amorphous films", "design": {"base": "Si", "second": "H", "second_percent": 44, "third": null, "third_percent": 0, "fourth": null, "fourth_percent": 0, "packing": 95}, "nominal_atomic_percent": {"H": 44.0, "Si": 56.0}, "method": "One cell of this glass, which learned potentials quenched from the melt and DFT then relaxed. One cell's values scatter about the glass's. Springs hindered gas molecules from forming while it was hot, and where there is Si they also hinder any O from bonding to C or H. The density is an input. So fast a quench leaves far more dangling bonds than a real film has, and the composition may really crystallise or unmix. VASP then calculated the cells in r²SCAN+rVV10 at one k-point, without spin. A cell counts as relaxed if no force is over 0.15 eV/Å. A learned potential proposes how the ions follow a strain or a field, and directions in which it slides are pinned. That can leave one cell's modulus a fifth too high. The moduli are Voigt's averages, an upper bound. Neighbours are counted within 0.4 Å of the sum of their covalent radii but not across four-membered rings, and their means are over the atoms other than hydrogen. The mean bond length averages each kind of bond's median, and leaves out bonds to hydrogen. The formation energy is from the elements' crystals and molecules, whose runs had their own cutoff and k-meshes, with no correction. The electrons' responses are plain r²SCAN's. The spectrum is of independent electrons on a finer mesh, with the empty bands raised by HSE06's shift. The index is at 633 nm, from ε∞ in a finite field, with that spectrum's dispersion. A defect's absorption can pull a cell's index below √ε∞.", "check_against_measurements": {"summary": "Against measurements on deposited films, at their measured densities, this method's mean error, and its root-mean-square error in a change, were: Young's modulus 15% high and 31% (9 cases, and 4 with no value); index 31% high and 76% (10 cases, and 7 with no value); dielectric constant κ 4% low and 23% (13 cases, and 1 with no value). Over amorphous materials of all sorts, they were 1% high and 2% for 50 bond lengths, and 1% high and 13% for 53 coordination numbers. The index did no better than predicting no change. No formation energy or thermal conductivity was compared.", "properties": {"Young's modulus": {"bar": "missed, with an error in a change of 31%, against a bar of 22% and 143% for predicting no change", "least_change_taken_as_resolved": "37%"}, "dielectric constant κ": {"bar": "missed, with an error in a change of 23%, against a bar of 15% and 40% for predicting no change", "least_change_taken_as_resolved": "27%"}, "mean bond length": {"bar": "missed, with an error in a change of 2.7% among films, against a bar of 2% and 22% for predicting no change", "least_change_taken_as_resolved": "4%"}, "mean coordination number": {"bar": "missed, with an error in a change of 13% (15% among films), against a bar of 10% and 69% for predicting no change", "least_change_taken_as_resolved": "17%"}}, "failed": {"refractive index": "an error in a change of 76%, against a bar of 3.5% and 18% for predicting no change"}}, "atoms_in_the_cell": {"H": 64, "Si": 82}, "density_g_per_cm3": 1.968, "youngs_modulus_gpa": 59.931, "mean_coordination": 3.976, "mean_bond_length_angstrom": 2.323, "formation_energy_ev_per_atom": 0.185, "pressure_gpa": 4.082, "static_dielectric_constant": 10.445, "refractive_index": 3.282, "bulk_modulus_gpa": 47.594, "shear_modulus_gpa": 23.227, "electronic_dielectric_constant": 8.595, "hse06_gap_between_levels_at_gamma_ev": 1.066, "failures": [], "structure_from_the_learned_potential": {"cubic_cell_side_angstrom": 12.594, "positions_angstrom": {"H": [[0.165, 10.589, 4.11], [4.554, 8.267, 6.669], [6.522, 10.167, 5.0], [1.773, 5.421, 3.557], [5.734, 0.793, 6.19], [5.413, 1.067, 10.932], [4.816, 6.299, 7.596], [10.446, 10.714, 7.664], [9.102, 11.832, 5.915], [10.25, 5.63, 1.206], [6.687, 2.882, 5.537], [2.331, 9.653, 3.448], [6.312, 4.649, 7.456], [7.742, 0.764, 11.207], [8.135, 4.705, 4.176], [2.036, 7.302, 2.103], [3.893, 8.835, 1.663], [6.667, 1.411, 7.794], [4.141, 8.38, 8.348], [5.814, 7.748, 7.998], [10.848, 3.808, 6.816], [8.005, 5.605, 1.628], [0.725, 8.476, 5.172], [2.014, 2.844, 6.494], [12.588, 6.675, 4.372], [8.89, 10.505, 10.869], [4.337, 2.552, 6.607], [0.043, 8.607, 2.99], [6.669, 2.97, 11.252], [3.365, 3.551, 3.554], [10.433, 5.837, 7.74], [10.269, 6.209, 11.9], [11.558, 12.2, 2.819], [5.201, 4.415, 2.306], [9.722, 8.807, 4.907], [2.341, 6.314, 0.115], [4.844, 2.306, 8.664], [8.489, 11.239, 8.863], [8.533, 4.699, 6.644], [6.62, 12.447, 9.684], [10.318, 1.416, 6.467], [10.057, 0.744, 4.322], [11.465, 9.597, 5.8], [1.123, 3.27, 4.029], [5.469, 4.274, 9.83], [0.365, 1.39, 5.338], [6.058, 4.65, 3.979], [11.79, 3.997, 2.069], [4.962, 4.549, 6.03], [10.059, 2.122, 1.838], [7.351, 11.538, 6.68], [2.045, 11.9, 4.204], [1.255, 5.076, 5.653], [6.91, 5.862, 10.435], [9.232, 7.645, 2.981], [8.611, 2.445, 3.495], [4.68, 11.838, 4.807], [5.913, 4.912, 11.7], [2.376, 1.459, 2.973], [7.57, 2.735, 1.186], [12.011, 1.83, 3.201], [7.952, 0.886, 5.291], [0.429, 5.741, 1.409], [12.391, 0.064, 7.863]], "Si": [[2.289, 10.118, 9.869], [9.776, 2.983, 11.27], [5.716, 11.332, 9.336], [12.047, 8.138, 8.782], [7.75, 2.146, 10.67], [6.546, 9.632, 10.686], [2.789, 12.41, 7.064], [4.067, 4.779, 1.413], [8.333, 12.082, 1.078], [9.209, 3.758, 3.828], [3.761, 8.792, 5.537], [0.036, 0.83, 10.477], [2.737, 3.307, 10.718], [6.554, 10.109, 3.512], [0.951, 9.656, 8.025], [8.113, 5.88, 9.574], [12.536, 2.478, 4.42], [4.862, 11.407, 0.493], [7.322, 7.109, 5.337], [5.61, 5.508, 5.1], [5.192, 1.067, 12.395], [5.012, 8.013, 11.34], [3.463, 2.084, 3.769], [11.804, 4.54, 9.608], [8.992, 9.014, 10.814], [4.345, 3.638, 9.108], [9.586, 8.842, 2.167], [3.845, 9.331, 0.25], [11.894, 10.903, 5.256], [8.506, 7.994, 8.768], [9.96, 5.245, 10.806], [3.649, 2.793, 0.217], [6.421, 7.817, 3.245], [11.266, 6.016, 4.354], [4.368, 7.144, 4.041], [0.641, 4.138, 11.371], [2.602, 11.073, 3.101], [6.596, 1.446, 5.186], [5.539, 1.15, 3.167], [3.48, 8.164, 9.652], [9.663, 7.385, 5.334], [3.11, 1.92, 6.093], [6.949, 10.516, 0.16], [9.899, 11.908, 4.671], [1.53, 11.604, 1.113], [1.745, 9.88, 12.124], [3.474, 12.032, 9.293], [2.32, 0.981, 10.579], [0.063, 8.307, 12.431], [11.827, 9.101, 1.848], [11.894, 11.428, 1.592], [2.605, 6.069, 9.976], [8.694, 10.827, 2.995], [10.668, 4.901, 2.418], [10.973, 3.92, 5.344], [4.861, 11.534, 2.79], [4.285, 11.014, 5.976], [0.881, 6.096, 0.031], [11.341, 9.131, 10.74], [6.934, 1.392, 1.293], [10.373, 12.201, 0.024], [2.747, 6.185, 2.749], [1.696, 8.267, 6.274], [5.362, 6.019, 12.514], [8.195, 8.52, 0.359], [0.133, 2.161, 12.471], [0.619, 6.13, 8.772], [9.861, 1.274, 7.874], [7.8, 2.159, 8.375], [2.092, 1.096, 0.327], [1.71, 5.972, 6.747], [6.232, 10.708, 7.178], [10.591, 1.839, 0.487], [3.631, 5.477, 7.935], [7.091, 6.724, 1.279], [11.227, 11.517, 10.566], [10.322, 7.314, 7.535], [7.713, 4.402, 7.84], [11.188, 2.327, 9.433], [9.887, 11.682, 8.649], [6.843, 8.466, 7.233], [0.57, 11.699, 7.019]]}}, "structure_relaxed_by_dft": {"cubic_cell_side_angstrom": 12.594, "positions_angstrom": {"H": [[0.131, 10.566, 4.113], [4.649, 8.156, 6.594], [6.468, 10.074, 5.015], [1.736, 5.386, 3.558], [5.704, 0.709, 6.2], [5.421, 1.005, 10.902], [4.816, 6.237, 7.411], [10.452, 10.698, 7.705], [9.098, 11.822, 5.989], [10.155, 5.66, 1.236], [6.676, 2.82, 5.538], [2.312, 9.587, 3.428], [6.354, 4.717, 7.462], [7.793, 0.723, 11.159], [8.124, 4.647, 4.284], [2.01, 7.318, 2.128], [4.054, 8.739, 1.544], [6.692, 1.435, 7.715], [4.125, 8.751, 8.201], [5.751, 7.651, 8.064], [10.91, 3.811, 6.817], [7.959, 5.6, 1.57], [0.749, 8.508, 5.2], [1.984, 2.78, 6.516], [12.557, 6.713, 4.403], [8.713, 10.43, 10.765], [4.339, 2.507, 6.633], [0.05, 8.613, 3.025], [6.628, 2.929, 11.193], [3.438, 3.562, 3.564], [10.458, 5.867, 7.822], [10.276, 6.246, 11.931], [11.533, 12.192, 2.844], [5.244, 4.469, 2.231], [9.624, 8.806, 4.961], [2.337, 6.403, 0.108], [4.919, 2.37, 8.658], [8.48, 11.297, 8.869], [8.62, 4.743, 6.683], [6.642, 12.561, 9.564], [10.365, 1.425, 6.451], [10.069, 0.729, 4.343], [11.447, 9.547, 5.844], [1.168, 3.272, 4.024], [5.494, 4.388, 9.784], [0.345, 1.356, 5.274], [6.109, 4.665, 3.873], [11.746, 4.038, 2.065], [5.012, 4.424, 5.951], [10.056, 2.146, 1.838], [7.367, 11.446, 6.684], [2.037, 11.84, 4.25], [1.176, 5.091, 5.668], [6.972, 5.767, 10.513], [9.207, 7.666, 3.008], [8.62, 2.408, 3.516], [4.717, 11.815, 4.84], [5.95, 4.866, 11.723], [2.363, 1.48, 2.97], [7.499, 2.763, 1.212], [12.037, 1.875, 3.124], [7.937, 0.802, 5.312], [0.393, 5.761, 1.394], [12.411, 0.093, 7.856]], "Si": [[2.265, 10.187, 9.905], [9.764, 2.984, 11.266], [5.713, 11.44, 9.297], [12.026, 8.18, 8.792], [7.75, 2.123, 10.641], [6.444, 9.827, 10.814], [2.79, 12.366, 7.02], [4.067, 4.803, 1.373], [8.347, 12.139, 1.149], [9.203, 3.73, 3.869], [3.783, 8.72, 5.53], [0.029, 0.876, 10.51], [2.789, 3.314, 10.707], [6.524, 10.063, 3.521], [0.956, 9.679, 8.043], [8.148, 5.832, 9.621], [12.559, 2.482, 4.373], [4.844, 11.381, 0.485], [7.3, 7.06, 5.348], [5.624, 5.432, 5.051], [5.196, 1.034, 12.365], [5.031, 7.968, 11.161], [3.464, 2.086, 3.768], [11.858, 4.586, 9.627], [9.018, 8.957, 10.835], [4.375, 3.693, 9.093], [9.581, 8.861, 2.201], [3.884, 9.261, 0.145], [11.866, 10.854, 5.276], [8.453, 7.952, 8.811], [10.015, 5.25, 10.846], [3.681, 2.786, 0.205], [6.395, 7.777, 3.241], [11.243, 6.033, 4.363], [4.342, 7.074, 4.021], [0.705, 4.142, 11.38], [2.575, 11.022, 3.126], [6.582, 1.374, 5.211], [5.517, 1.093, 3.188], [3.513, 8.328, 9.488], [9.633, 7.373, 5.379], [3.11, 1.896, 6.09], [6.972, 10.556, 0.287], [9.881, 11.902, 4.732], [1.524, 11.608, 1.132], [1.746, 9.859, 12.152], [3.45, 12.077, 9.268], [2.327, 1.013, 10.564], [0.039, 8.299, 12.458], [11.828, 9.103, 1.882], [11.88, 11.434, 1.611], [2.708, 6.25, 9.975], [8.671, 10.837, 3.054], [10.606, 4.921, 2.435], [11.001, 3.92, 5.339], [4.825, 11.476, 2.792], [4.295, 10.944, 5.966], [0.89, 6.103, 0.025], [11.349, 9.188, 10.759], [6.891, 1.404, 1.31], [10.358, 12.219, 0.051], [2.698, 6.15, 2.728], [1.713, 8.258, 6.308], [5.345, 6.022, 12.433], [8.187, 8.55, 0.385], [0.153, 2.192, 12.502], [0.665, 6.208, 8.828], [9.9, 1.301, 7.856], [7.817, 2.159, 8.339], [2.114, 1.092, 0.323], [1.677, 5.959, 6.77], [6.235, 10.636, 7.195], [10.608, 1.864, 0.492], [3.624, 5.519, 7.925], [7.053, 6.738, 1.243], [11.207, 11.566, 10.587], [10.297, 7.338, 7.578], [7.751, 4.414, 7.839], [11.198, 2.366, 9.439], [9.889, 11.709, 8.648], [6.774, 8.374, 7.278], [0.557, 11.705, 7.008]]}}, "run_times": ["melt and quenches on learned NEPs in LAMMPS, and an anneal on PET-MAD-S 1.6, 6 runs (145 to 146 atoms): 6,399 to 7,099 s each on 4 vCPUs (AMD EPYC).", "r²SCAN+rVV10 relaxation in VASP, 6 runs (145 to 146 atoms): 216 to 1,319 s each on 16 vCPUs (AMD EPYC, Intel Xeon).", "r²SCAN response to a field in VASP, with no result: 45 s on 16 vCPUs (AMD EPYC).", "r²SCAN+rVV10 elastic constants in VASP, 6 runs (145 to 146 atoms): 608 to 1,052 s each on 16 vCPUs (AMD EPYC, Intel Xeon).", "HSE06 levels in VASP, 4 runs (145 to 146 atoms): 64 to 109 s each on 16 vCPUs (AMD EPYC).", "r²SCAN optical spectrum in VASP, 4 runs (145 to 146 atoms): 224 to 513 s each on 16 vCPUs (AMD EPYC, Intel Xeon).", "r²SCAN response to a field in VASP, 3 runs (145 to 146 atoms): 485 to 2,335 s each on 16 vCPUs (AMD EPYC).", "r²SCAN+rVV10 force constants in VASP, 3 runs (145 to 146 atoms): 471 to 716 s each on 16 vCPUs (AMD EPYC, Intel Xeon)."]}